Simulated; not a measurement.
{"material": "amorphous Si₃₉Se₅₀Te₁₁", "family": "selector and phase-change alloys", "design": {"base": "Se", "second": "Si", "second_percent": 39, "third": "Te", "third_percent": 11, "fourth": null, "fourth_percent": 0}, "nominal_atomic_percent": {"Se": 50.0, "Si": 39.0, "Te": 11.0}, "method": "One cell of this glass, which learned potentials quenched from the melt and DFT then relaxed. One cell's values scatter about the glass's. The melts were cooled under a load, which was chosen to bring six trial glasses near their measured densities. So fast a quench leaves more disorder than a real glass has, and the composition may really crystallise or unmix. VASP then calculated the cells in r²SCAN+rVV10 at one k-point, without spin. A cell counts as relaxed if no force is over 0.15 eV/Å. A learned potential proposes how the ions follow a strain or a field, and directions in which it slides are pinned. That can leave one cell's modulus a fifth too high. The moduli are Voigt's averages, an upper bound. Neighbours are counted within 0.4 Å of the sum of their covalent radii but not across four-membered rings, and their means are over the atoms. The mean bond length averages each kind of bond's median. The formation energy is from the elements' crystals and molecules, whose runs had their own cutoff and k-meshes, with no correction. The electrons' responses are plain r²SCAN's. The spectrum is of independent electrons on a finer mesh, with the empty bands raised by HSE06's shift. Tauc's line is fitted where α is 100,000 to 400,000 per cm. The index is at 1550 nm, from that spectrum alone. The index leaves out the defects' absorption, below the Tauc gap or under 0.25 eV in r²SCAN. A nearly gapless cell's index can be a fifth from the others'.", "check_against_measurements": {"summary": "Against measurements on chalcogenide films and glasses, this method's mean error, and its root-mean-square error in a change, were: density 3% low and 4% (32 cases, and 1 with no value); Young's modulus 14% low and 20% (32 cases); index 7% high and 11% (18 cases); dielectric constant κ 4% high and 24% (8 cases, and 2 with no value); Tauc gap 22% low and 29% (27 cases). Over amorphous materials of all sorts, they were 1% high and 2% for 50 bond lengths, and 1% high and 13% for 53 coordination numbers. Between like materials the Tauc gap did no better than predicting no change. There were too few cases to judge dielectric constant κ. No formation energy or thermal conductivity was compared.", "properties": {"density": {"bar": "met", "least_change_taken_as_resolved": "10%"}, "Young's modulus": {"bar": "missed, with an error in a change of 20%, against a bar of 13% and 44% for predicting no change", "least_change_taken_as_resolved": "22%"}, "refractive index": {"bar": "missed, with an error in a change of 11%, against a bar of 3.5% and 22% for predicting no change", "least_change_taken_as_resolved": "13%"}, "mean bond length": {"bar": "missed, with an error in a change of 2.7% among films, against a bar of 2% and 22% for predicting no change", "least_change_taken_as_resolved": "4%"}, "mean coordination number": {"bar": "missed, with an error in a change of 13% (15% among films), against a bar of 10% and 69% for predicting no change", "least_change_taken_as_resolved": "17%"}}, "failed": {"Tauc gap, between like materials": "an error in a change of 29%, against a bar of 9% and 24% for predicting no change"}}, "atoms_in_the_cell": {"Se": 50, "Si": 39, "Te": 11}, "density_g_per_cm3": 3.505, "youngs_modulus_gpa": 21.478, "mean_coordination": 2.78, "mean_bond_length_angstrom": 2.338, "formation_energy_ev_per_atom": -0.272, "static_dielectric_constant": 7.505, "refractive_index": 2.386, "tauc_gap_ev": 1.796, "bulk_modulus_gpa": 14.457, "shear_modulus_gpa": 8.575, "electronic_dielectric_constant": 5.646, "hse06_gap_between_levels_at_gamma_ev": 0.688, "failures": [], "structure_from_the_learned_potential": {"cubic_cell_side_angstrom": 14.531, "positions_angstrom": {"Se": [[12.366, 1.44, 3.57], [4.052, 9.22, 13.605], [3.338, 9.647, 7.013], [9.169, 13.031, 2.787], [10.062, 14.231, 8.368], [13.505, 13.408, 1.198], [7.004, 4.28, 4.26], [2.531, 10.884, 10.513], [11.231, 10.205, 1.222], [0.654, 12.403, 8.247], [10.687, 4.782, 3.994], [12.788, 7.802, 3.107], [3.078, 0.145, 9.623], [5.681, 7.008, 5.689], [7.54, 4.267, 7.646], [11.416, 3.449, 7.499], [12.284, 12.567, 11.032], [6.568, 10.614, 5.903], [1.335, 1.169, 6.448], [12.215, 2.41, 14.483], [7.413, 1.732, 13.119], [6.938, 1.142, 9.884], [8.879, 3.531, 1.376], [3.386, 4.694, 3.56], [3.643, 13.079, 5.92], [11.202, 8.36, 12.592], [1.264, 14.202, 12.929], [7.446, 7.414, 12.672], [4.929, 13.211, 12.403], [13.583, 1.137, 9.343], [1.781, 1.536, 1.841], [10.558, 1.327, 11.407], [2.796, 12.803, 1.254], [2.132, 6.998, 1.4], [13.987, 4.262, 5.066], [9.81, 6.781, 0.958], [12.665, 13.737, 6.221], [3.842, 9.56, 3.457], [10.081, 4.731, 12.58], [11.105, 10.719, 4.946], [5.915, 6.838, 1.7], [5.267, 6.162, 10.22], [6.376, 1.137, 2.163], [4.307, 3.03, 12.069], [12.195, 7.052, 6.795], [5.761, 12.008, 9.055], [1.203, 7.473, 5.301], [8.906, 8.348, 3.88], [9.723, 12.865, 13.825], [13.228, 5.948, 14.432]], "Si": [[8.162, 1.489, 0.72], [9.452, 3.6, 8.711], [1.066, 14.233, 0.678], [5.395, 5.761, 3.787], [3.982, 12.673, 10.372], [6.245, 3.764, 12.991], [13.511, 8.08, 5.26], [3.055, 4.892, 1.237], [11.881, 11.101, 9.29], [2.951, 12.775, 13.51], [14.407, 5.337, 12.502], [10.994, 9.214, 3.259], [3.296, 0.372, 7.336], [5.99, 2.846, 8.636], [12.605, 3.708, 3.313], [9.175, 1.427, 9.559], [13.261, 10.368, 5.601], [4.96, 9.119, 5.364], [9.59, 6.85, 13.209], [2.473, 10.661, 12.798], [5.431, 4.593, 0.618], [13.506, 3.986, 1.087], [2.102, 8.029, 13.899], [1.228, 3.39, 0.616], [6.746, 3.373, 2.185], [8.107, 8.004, 1.772], [4.371, 4.042, 9.978], [7.031, 5.468, 11.489], [2.033, 9.551, 4.876], [11.818, 7.515, 10.55], [14.358, 14.418, 7.581], [4.816, 11.561, 7.058], [12.065, 0.699, 1.439], [11.961, 4.984, 5.87], [13.141, 11.813, 7.418], [9.849, 14.369, 1.035], [11.706, 14.488, 9.968], [9.373, 11.509, 1.097], [9.141, 5.11, 10.503]], "Te": [[1.947, 6.654, 11.857], [9.546, 10.477, 8.971], [5.046, 1.937, 6.483], [0.841, 3.012, 12.666], [13.02, 5.282, 10.388], [0.354, 9.849, 13.857], [9.68, 7.281, 9.195], [2.189, 4.038, 8.991], [0.541, 11.341, 4.105], [7.285, 10.115, 0.687], [13.493, 9.175, 9.706]]}}, "structure_relaxed_by_dft": {"cubic_cell_side_angstrom": 14.509, "positions_angstrom": {"Se": [[12.378, 1.453, 3.573], [4.01, 9.154, 13.597], [3.37, 9.601, 7.035], [9.126, 13.029, 2.774], [10.16, 14.411, 8.189], [13.502, 13.383, 1.222], [6.977, 4.26, 4.262], [2.542, 10.846, 10.509], [11.202, 10.207, 1.21], [0.692, 12.372, 8.228], [10.671, 4.796, 3.988], [12.776, 7.813, 3.1], [3.141, 0.133, 9.593], [5.692, 6.959, 5.678], [7.528, 4.286, 7.62], [11.348, 3.457, 7.511], [12.208, 12.583, 10.908], [6.594, 10.579, 5.902], [1.364, 1.167, 6.409], [12.17, 2.42, 14.49], [7.428, 1.725, 13.086], [6.929, 1.128, 9.825], [8.873, 3.551, 1.38], [3.361, 4.634, 3.527], [3.701, 13.059, 5.933], [11.192, 8.36, 12.632], [1.254, 14.172, 12.917], [7.426, 7.385, 12.709], [4.925, 13.229, 12.379], [13.638, 1.179, 9.304], [1.865, 1.544, 1.775], [10.534, 1.343, 11.359], [2.81, 12.765, 1.257], [2.095, 6.996, 1.482], [13.931, 4.259, 5.12], [9.831, 6.757, 0.998], [12.704, 13.71, 6.184], [3.831, 9.485, 3.481], [10.071, 4.711, 12.603], [11.084, 10.733, 4.919], [5.869, 6.82, 1.677], [5.283, 6.127, 10.222], [6.423, 1.107, 2.157], [4.304, 2.978, 12.045], [12.086, 7.083, 6.809], [5.793, 11.878, 9.091], [1.16, 7.449, 5.362], [8.884, 8.354, 3.892], [9.678, 12.832, 13.793], [13.199, 5.918, 14.406]], "Si": [[8.195, 1.499, 0.698], [9.396, 3.616, 8.744], [1.082, 14.202, 0.685], [5.361, 5.741, 3.765], [4.005, 12.622, 10.347], [6.217, 3.749, 12.979], [13.452, 8.078, 5.279], [3.028, 4.906, 1.208], [11.748, 11.121, 9.159], [2.959, 12.756, 13.487], [14.37, 5.303, 12.471], [10.973, 9.212, 3.247], [3.313, 0.382, 7.309], [5.984, 2.851, 8.607], [12.592, 3.726, 3.317], [9.162, 1.443, 9.502], [13.229, 10.368, 5.593], [4.976, 9.081, 5.388], [9.585, 6.835, 13.221], [2.48, 10.638, 12.787], [5.418, 4.577, 0.636], [13.506, 3.973, 1.095], [2.056, 7.975, 13.934], [1.23, 3.376, 0.569], [6.749, 3.353, 2.19], [8.114, 7.946, 1.786], [4.366, 4.014, 9.946], [7.039, 5.441, 11.499], [2.041, 9.508, 4.916], [11.69, 7.548, 10.545], [14.383, 14.395, 7.567], [4.859, 11.529, 7.074], [12.063, 0.694, 1.451], [11.9, 5.003, 5.905], [13.139, 11.794, 7.419], [9.859, 14.342, 1.024], [11.71, 0.027, 9.876], [9.337, 11.491, 1.096], [9.143, 5.097, 10.519]], "Te": [[2.061, 6.476, 11.973], [9.493, 10.603, 8.559], [5.058, 1.947, 6.446], [0.766, 2.948, 12.621], [12.978, 5.341, 10.36], [0.338, 9.82, 13.812], [9.494, 7.326, 9.317], [2.169, 4.078, 8.993], [0.579, 11.312, 4.122], [7.267, 10.07, 0.716], [13.366, 9.212, 9.725]]}}, "run_times": ["melt and quench on a learned NEP in LAMMPS, and an anneal on PET-MAD-S 1.6, 6 runs (100 atoms): 926 to 1,283 s each on 4 vCPUs (AMD EPYC).", "r²SCAN+rVV10 relaxation in VASP, 6 runs (100 atoms): 409 to 8,945 s each on 16 vCPUs (AMD EPYC, Intel Xeon).", "r²SCAN response to a field in VASP, 4 runs (100 atoms): 1,078 to 2,800 s each on 16 vCPUs (AMD EPYC, Intel Xeon).", "r²SCAN+rVV10 force constants in VASP, 4 runs (100 atoms): 448 to 676 s each on 16 vCPUs (AMD EPYC, Intel Xeon).", "r²SCAN+rVV10 elastic constants in VASP, 6 runs (100 atoms): 820 to 2,094 s each on 16 vCPUs (AMD EPYC, Intel Xeon).", "HSE06 levels in VASP, 4 runs (100 atoms): 137 to 233 s each on 16 vCPUs (AMD EPYC, Intel Xeon).", "r²SCAN optical spectrum in VASP, 4 runs (100 atoms): 402 to 779 s each on 16 vCPUs (AMD EPYC, Intel Xeon)."]}